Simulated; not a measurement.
{"formula": "Li5TaO5", "space_group": "C2/m", "property": "Seebeck coefficient against doping and temperature", "of": {"carriers": "holes"}, "method": {"name": "Boltzmann equation at a constant relaxation time, on HSE06's bands with spin–orbit coupling, as our own script fitted them to its levels and r²SCAN's", "program": "The DFT code and BoltzTraP2 26.3.1"}, "notes": ["BoltzTraP2 interpolated the bands from 634 k-points that symmetry leaves distinct, and misses further points near the edges by about 1 meV.", "Each mass is that of one parabolic band with as many holes and the same conductivity or Seebeck coefficient.", "The values without an axis are for grains of all orientations side by side. In so low a symmetry the axes are the conductivity's principal ones, which are found anew at each doping and temperature.", "While one sign of carrier conducts, the coefficient depends on how the relaxation time changes with energy, and not on its length. The second set of values has scattering in proportion to the density of states, which in doped crystals missed measurements by more, nearly always falling short, and sometimes had the wrong sign.", "Doping only moves the Fermi level in the static crystal's bands, which is crude at 10²¹ per cm³. Phonon drag and polarons are left out, and whether the crystal can be so doped or so heated isn't calculated.", "The remaining notes are on the crystal's structure and ground state.", "In a wide-gap oxide of Ti, V, Nb, Ta, Mo or W, the gap in r²SCAN is typically 0 to 15% below the measured edge of absorption, by our tests."], "caution": "Some of these results are doubtful; see the notes after them.", "values": {"net_doping_per_cm3": [1e+18, 1e+19, 1e+20, 1e+21], "seebeck_coefficient_microvolt_per_K": {"300 K": [728, 530, 333, 150], "600 K": [813, 614, 416, 223], "900 K": [860, 661, 463, 267]}, "seebeck_coefficient_with_scattering_by_density_of_states_microvolt_per_K": {"300 K": [664, 466, 272, 96], "600 K": [756, 558, 361, 171], "900 K": [811, 613, 415, 221]}, "seebeck_coefficient_by_axis_microvolt_per_K": {"best conducting": {"300 K": [718, 520, 323, 137], "600 K": [804, 606, 408, 214], "900 K": [849, 651, 453, 257]}, "second": {"300 K": [725, 527, 330, 143], "600 K": [799, 601, 403, 212], "900 K": [851, 653, 455, 261]}, "third": {"300 K": [862, 664, 468, 263], "600 K": [895, 697, 498, 291], "900 K": [910, 711, 512, 310]}}, "conductivity_over_relaxation_time_1e18_per_ohm_m_s": {"300 K": [0.015, 0.15, 1.5, 14], "600 K": [0.012, 0.12, 1.2, 11], "900 K": [0.0095, 0.095, 0.94, 9.0]}, "conductivity_over_relaxation_time_by_axis_1e18_per_ohm_m_s": {"best conducting": {"300 K": [0.022, 0.22, 2.1, 19], "600 K": [0.016, 0.16, 1.6, 14], "900 K": [0.012, 0.12, 1.2, 11]}, "second": {"300 K": [0.021, 0.21, 2.1, 19], "600 K": [0.015, 0.15, 1.5, 14], "900 K": [0.012, 0.12, 1.2, 11]}, "third": {"300 K": [0.0021, 0.021, 0.22, 3.1], "600 K": [0.004, 0.04, 0.4, 4.3], "900 K": [0.0044, 0.044, 0.44, 4.5]}}, "fermi_level_below_the_valence_band_top_eV": {"300 K": [-0.15, -0.09, -0.03, 0.05], "600 K": [-0.37, -0.25, -0.13, 0.0], "900 K": [-0.61, -0.43, -0.25, -0.06]}, "conductivity_mass_in_electron_masses": {"300 K": [1.9, 1.9, 1.9, 2.0], "600 K": [2.4, 2.4, 2.4, 2.6], "900 K": [3.0, 3.0, 3.0, 3.1]}, "seebeck_mass_in_electron_masses": {"300 K": [6.2, 6.2, 6.2, 6.1], "600 K": [5.9, 5.9, 5.9, 5.9], "900 K": [5.7, 5.7, 5.7, 5.6]}, "highest_power_factor_over_relaxation_time_1e10_W_per_m_K2_s": {"300 K": 31, "600 K": 55, "900 K": 65}, "doping_at_that_power_factor_per_cm3": {"300 K": 9e+20, "600 K": 1e+21, "900 K": 1e+21}, "seebeck_coefficient_at_that_power_factor_microvolt_per_K": {"300 K": 155, "600 K": 223, "900 K": 267}, "gap_of_these_bands_eV": 5.36}, "structure": {"cell": {"a": 9.709, "b": 3.993, "c": 5.794, "beta": 108.64}, "sites": [["Li", "2a", 0, 0, 0], ["Li", "4i", 0.2856, 0, 0.1535], ["Li", "4i", 0.3081, 0, 0.6393], ["Ta", "2c", 0, 0, 0.5], ["O", "2d", 0, 0.5, 0.5], ["O", "4i", 0.1459, 0, 0.3265], ["O", "4i", 0.1569, 0, 0.8177]], "relaxed_in": "r²SCAN", "starting_structure": "a calculated one from the Materials Project"}, "ground_state": {"method": "r²SCAN", "program": "dft", "energy_above_hull_meV_per_atom": 4, "magnetic_order": "none"}, "notes_on_the_results": {"notes": ["The bands are r²SCAN's, corrected by a fit to HSE06's own levels at 66 k-points. Near the edges the fit misses a point that is left out of it by about 3 meV, on average.", "The bands have a gap of 5.36 eV, against a gap of 4.27 eV in r²SCAN with spin–orbit coupling.", "Within 0.3 eV of their top, the valence bands have maxima at a point near k = (0, 0.56, 0) (2 valleys), at a point near k = (0.6, 0, 0.06) (2 valleys, 0.07 eV lower), at Γ (one valley, 0.07 eV lower), at the zone-boundary point k = (0.5, 0.5, 0) (2 valleys, 0.16 eV lower) and further off at other points. Here k is in the reciprocal axes of the conventional cell. Valleys with a barrier of under 15 meV between them count as one.", "The highest power factor is sought among the dopings of 10¹⁷ to 10²¹ per cm³ that give the coefficient the carriers' own sign, and leave the Fermi level within 0.5 eV of the gap. At 600 and 900 K it is still rising at one of those limits.", "The remaining notes are on the crystal's structure and ground state.", "Learned potentials relaxed some other structures of this formula and put them higher, and DFT didn't calculate them, so one may still be lower."], "on_the_method": {"known_error": "In our only tests with gaps over 1 eV in r²SCAN, on three oxides and TiCoSb, whose gaps reach 2.2 eV, it fell short of all 14 measured coefficients, typically by a third."}}, "run_times": {"this_property": ["r²SCAN+SOC single point with band energies, 8 runs (11 atoms, 100 k-points): from 6 s (bands at 21 k-points) to 15 s (bands at 118 k-points) on 16 vCPUs (AMD EPYC), summing to 94 s.", "Gaussian-process model of a hybrid's correction to the bands, 3 runs: 3 to 4 s each on 4 vCPUs (AMD EPYC), summing to 11 s.", "HSE06+SOC single point with band energies, 2 runs (11 atoms, 50 k-points, light settings): 44 s (bands at 20 k-points) and 48 s (bands at 28 k-points) on 16 vCPUs (AMD EPYC).", "BoltzTraP2, band interpolation and Boltzmann transport (11 atoms, 9 bands, 634 irreducible k-points): 11 s on 4 vCPUs (AMD EPYC).", "BoltzTraP2, band interpolation and search for valleys (11 atoms, 9 bands, 634 irreducible k-points): 9 s on 4 vCPUs (AMD EPYC).", "Together these used 52 vCPU-minutes."]}}